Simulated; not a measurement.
{"formula": "Ge(TeO3)2", "space_group": "P2_1/c", "property": "infrared spectrum", "method": {"name": "r²SCAN, from the harmonic vibrations at Γ and the Born charges", "program": "dft", "known_error": "In our tests of r²SCAN on 200 measured infrared and Raman lines of 41 crystals, half of the frequencies were within 1.6% and nine in ten within 7%, soft ones worst, but no intensity was compared with a measurement."}, "notes": ["By symmetry, the optical modes are 12Ag + 12Bg, seen in Raman spectra alone; and 14Au + 13Bu, seen in infrared spectra alone.", "The lines are at their harmonic, transverse frequencies. Stability away from Γ wasn't calculated. Intensities are areas, averaged over directions and for a mole of the formula as it's written. A relative one has the largest as 100, and is null where symmetry forbids the line. Brackets give the direction of the field that is absorbed. Only the main shares of the kinetic energy are given. A line with no motion named may still stretch bonds.", "The values leave out spin–orbit coupling.", "The remaining notes are on the crystal's structure and ground state.", "The gap in r²SCAN is typically 20 to 30% too narrow, by our tests."], "structure": {"cell": {"a": 5.249, "b": 7.129, "c": 8.955, "beta": 124.51}, "sites": [["Ge", "2a", 0, 0, 0], ["Te", "4e", 0.3, 0.1565, 0.7804], ["O", "4e", 0.1867, 0.0877, 0.2383], ["O", "4e", 0.2742, 0.7076, 0.588], ["O", "4e", 0.2882, 0.1477, 0.9887]], "relaxed_in": "r²SCAN", "starting_structure": "a measured one from the Crystallography Open Database"}, "values": {"infrared_active_lines": 27, "strongest_line_cm-1": 661, "its_intensity_km_per_mol": 1388, "total_intensity_km_per_mol": 6393, "highest_polar_longitudinal_frequency_cm-1": 798, "lines": [{"frequency_cm-1": 63, "symmetry": "Ag", "relative_intensity": null, "raman_active": true, "kinetic_energy": "Te 73%, O 27%"}, {"frequency_cm-1": 74, "symmetry": "Au (∥ b)", "relative_intensity": 0, "raman_active": false, "kinetic_energy": "Te 63%, Ge 19%, O 18%"}, {"frequency_cm-1": 103, "symmetry": "Au (∥ b)", "relative_intensity": 1, "raman_active": false, "kinetic_energy": "Te 76%"}, {"frequency_cm-1": 104, "symmetry": "Ag", "relative_intensity": null, "raman_active": true, "kinetic_energy": "Te 81%, O 19%"}, {"frequency_cm-1": 106, "symmetry": "Bg", "relative_intensity": null, "raman_active": true, "kinetic_energy": "Te 77%, O 23%"}, {"frequency_cm-1": 120, "symmetry": "Bu (⊥ b)", "relative_intensity": 2, "raman_active": false, "kinetic_energy": "Te 75%"}, {"frequency_cm-1": 136, "symmetry": "Bg", "relative_intensity": null, "raman_active": true, "kinetic_energy": "Te 67%, O 33%"}, {"frequency_cm-1": 144, "symmetry": "Ag", "relative_intensity": null, "raman_active": true, "kinetic_energy": "Te 66%, O 34%"}, {"frequency_cm-1": 147, "symmetry": "Bg", "relative_intensity": null, "raman_active": true, "kinetic_energy": "Te 85%, O 15%"}, {"frequency_cm-1": 152, "symmetry": "Bu (⊥ b)", "relative_intensity": 1, "raman_active": false, "kinetic_energy": "O 46%, Ge 40%"}, {"frequency_cm-1": 183, "symmetry": "Bg", "relative_intensity": null, "raman_active": true, "kinetic_energy": "O 79%, Te 21%"}, {"frequency_cm-1": 195, "symmetry": "Au (∥ b)", "relative_intensity": 0, "raman_active": false, "kinetic_energy": "O 58%, Ge 22%, Te 20%"}, {"frequency_cm-1": 197, "symmetry": "Ag", "relative_intensity": null, "raman_active": true, "kinetic_energy": "O 67%, Te 33%"}, {"frequency_cm-1": 208, "symmetry": "Au (∥ b)", "relative_intensity": 8, "raman_active": false, "kinetic_energy": "O 40%, Ge 33%, Te 27%"}, {"frequency_cm-1": 217, "symmetry": "Bu (⊥ b)", "relative_intensity": 6, "raman_active": false, "kinetic_energy": "O 57%, Te 26%, Ge 16%"}, {"frequency_cm-1": 228, "symmetry": "Au (∥ b)", "relative_intensity": 0, "raman_active": false, "kinetic_energy": "Ge 49%, O 41%"}, {"frequency_cm-1": 239, "symmetry": "Bu (⊥ b)", "relative_intensity": 0, "raman_active": false, "kinetic_energy": "O 88%"}, {"frequency_cm-1": 264, "symmetry": "Bg", "relative_intensity": null, "raman_active": true, "kinetic_energy": "O 91%"}, {"frequency_cm-1": 267, "symmetry": "Au (∥ b)", "relative_intensity": 3, "raman_active": false, "kinetic_energy": "O 73%, Ge 26%"}, {"frequency_cm-1": 286, "symmetry": "Bu (⊥ b)", "relative_intensity": 3, "raman_active": false, "kinetic_energy": "Ge 53%, O 25%, Te 23%"}, {"frequency_cm-1": 304, "symmetry": "Ag", "relative_intensity": null, "raman_active": true, "kinetic_energy": "O 91%"}, {"frequency_cm-1": 306, "symmetry": "Bu (⊥ b)", "relative_intensity": 34, "raman_active": false, "kinetic_energy": "O 65%, Ge 30%"}, {"frequency_cm-1": 307, "symmetry": "Au (∥ b)", "relative_intensity": 3, "raman_active": false, "kinetic_energy": "O 56%, Ge 40%"}, {"frequency_cm-1": 316, "symmetry": "Bu (⊥ b)", "relative_intensity": 54, "raman_active": false, "kinetic_energy": "Ge 56%, O 43%"}, {"frequency_cm-1": 340, "symmetry": "Ag", "relative_intensity": null, "raman_active": true, "kinetic_energy": "O 96%"}, {"frequency_cm-1": 341, "symmetry": "Au (∥ b)", "relative_intensity": 1, "raman_active": false, "kinetic_energy": "O 63%, Ge 31%"}, {"frequency_cm-1": 379, "symmetry": "Bg", "relative_intensity": null, "raman_active": true, "kinetic_energy": "O 97%"}, {"frequency_cm-1": 436, "symmetry": "Ag", "relative_intensity": null, "raman_active": true, "kinetic_energy": "O 94%"}, {"frequency_cm-1": 446, "symmetry": "Bg", "relative_intensity": null, "raman_active": true, "kinetic_energy": "O 92%"}, {"frequency_cm-1": 447, "symmetry": "Ag", "relative_intensity": null, "raman_active": true, "kinetic_energy": "O 98%", "motion": "stretches Ge–O"}, {"frequency_cm-1": 474, "symmetry": "Bg", "relative_intensity": null, "raman_active": true, "kinetic_energy": "O 97%"}, {"frequency_cm-1": 485, "symmetry": "Bu (⊥ b)", "relative_intensity": 20, "raman_active": false, "kinetic_energy": "O 83%"}, {"frequency_cm-1": 493, "symmetry": "Au (∥ b)", "relative_intensity": 43, "raman_active": false, "kinetic_energy": "O 74%, Ge 21%", "motion": "stretches Ge–O"}, {"frequency_cm-1": 505, "symmetry": "Bu (⊥ b)", "relative_intensity": 22, "raman_active": false, "kinetic_energy": "O 79%, Ge 18%", "motion": "stretches Ge–O"}, {"frequency_cm-1": 509, "symmetry": "Ag", "relative_intensity": null, "raman_active": true, "kinetic_energy": "O 91%"}, {"frequency_cm-1": 518, "symmetry": "Au (∥ b)", "relative_intensity": 0, "raman_active": false, "kinetic_energy": "O 85%", "motion": "stretches Ge–O"}, {"frequency_cm-1": 543, "symmetry": "Bg", "relative_intensity": null, "raman_active": true, "kinetic_energy": "O 94%", "motion": "stretches Ge–O"}, {"frequency_cm-1": 551, "symmetry": "Au (∥ b)", "relative_intensity": 18, "raman_active": false, "kinetic_energy": "O 77%, Ge 17%", "motion": "stretches Ge–O"}, {"frequency_cm-1": 554, "symmetry": "Bu (⊥ b)", "relative_intensity": 23, "raman_active": false, "kinetic_energy": "O 75%, Ge 17%", "motion": "stretches Ge–O"}, {"frequency_cm-1": 640, "symmetry": "Ag", "relative_intensity": null, "raman_active": true, "kinetic_energy": "O 93%", "motion": "stretches Te–O"}, {"frequency_cm-1": 651, "symmetry": "Bg", "relative_intensity": null, "raman_active": true, "kinetic_energy": "O 92%", "motion": "stretches Te–O"}, {"frequency_cm-1": 661, "symmetry": "Bu (⊥ b)", "relative_intensity": 100, "raman_active": false, "kinetic_energy": "O 94%", "motion": "stretches Te–O"}, {"frequency_cm-1": 662, "symmetry": "Ag", "relative_intensity": null, "raman_active": true, "kinetic_energy": "O 92%", "motion": "stretches Te–O"}, {"frequency_cm-1": 671, "symmetry": "Au (∥ b)", "relative_intensity": 5, "raman_active": false, "kinetic_energy": "O 92%", "motion": "stretches Te–O"}, {"frequency_cm-1": 698, "symmetry": "Au (∥ b)", "relative_intensity": 45, "raman_active": false, "kinetic_energy": "O 94%", "motion": "stretches Te–O"}, {"frequency_cm-1": 701, "symmetry": "Bu (⊥ b)", "relative_intensity": 62, "raman_active": false, "kinetic_energy": "O 94%", "motion": "stretches Te–O"}, {"frequency_cm-1": 757, "symmetry": "Bg", "relative_intensity": null, "raman_active": true, "kinetic_energy": "O 94%", "motion": "stretches Te–O"}, {"frequency_cm-1": 777, "symmetry": "Bu (⊥ b)", "relative_intensity": 4, "raman_active": false, "kinetic_energy": "O 94%", "motion": "stretches Te–O"}, {"frequency_cm-1": 792, "symmetry": "Au (∥ b)", "relative_intensity": 0, "raman_active": false, "kinetic_energy": "O 94%", "motion": "stretches Te–O"}, {"frequency_cm-1": 794, "symmetry": "Ag", "relative_intensity": null, "raman_active": true, "kinetic_energy": "O 96%", "motion": "stretches Te–O and Ge–O"}, {"frequency_cm-1": 795, "symmetry": "Bg", "relative_intensity": null, "raman_active": true, "kinetic_energy": "O 94%", "motion": "stretches Te–O"}]}, "ground_state": {"method": "r²SCAN", "program": "dft", "energy_above_hull_meV_per_atom": 0, "magnetic_order": "none"}, "notes_on_the_results": {"notes": ["The Born charges, as means over directions and each element's atoms, are 4.34 for Ge, 3.53 for Te and −1.90 for O."]}, "run_times": {"this_property": ["r²SCAN DFPT Γ-point phonons, permittivity and Born charges with their ground state (18 atoms, 36 k-points, 36-point k-mesh for the density and further k-points of its own for the field's response): 38 s on 16 vCPUs (AMD EPYC)."]}}